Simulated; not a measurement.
{"formula": "Y6IrSi2", "space_group": "P-62m", "property": "plasma frequency and Fermi velocity", "method": {"name": "r²SCAN", "program": "The DFT code and BoltzTraP2 26.3.1", "known_error": "In our tests on 28 metals, its plasma frequencies missed the measured ones by 13% in the median and were mostly too high, most of all in the magnets Fe and FeSn, at 1.7 and 2.6 times the measured."}, "notes": ["BoltzTraP2 interpolated the bands from 96 irreducible k-points. The sums over the Fermi surface are at 300 K, without spin–orbit coupling. The plasma frequency is Drude's, unscreened. All electrons are taken to have one mean free path λ, which isn't calculated. Correlations that make electrons heavier are left out.", "These are the figures of the magnetic order that is given, and can change much with that order.", "The remaining notes are on the crystal's structure and ground state.", "r²SCAN can give a metal moments that are too large, or that the real one lacks, and can choose the wrong order."], "values": {"plasma_frequency_eV": 1.94, "rms_fermi_velocity_1e5_m_per_s": 2.56, "resistivity_times_mean_free_path_1e-16_ohm_m2": 36.1, "lowest_plasma_frequency_eV": 1.67, "highest_plasma_frequency_eV": 2.39, "resistivity_times_mean_free_path_along_best_axis_1e-16_ohm_m2": 24.7, "resistivity_times_mean_free_path_along_worst_axis_1e-16_ohm_m2": 47.0, "spin_polarisation_of_current_percent": 35}, "structure": {"cell": {"a": 7.817, "c": 4.274}, "sites": [["Y", "3f", 0.4049, 0, 0], ["Y", "3g", 0.7461, 0, 0.5], ["Ir", "1a", 0, 0, 0], ["Si", "2d", "1/3", "2/3", 0.5]], "relaxed_in": "r²SCAN", "starting_structure": "a calculated one from the Open Quantum Materials Database"}, "ground_state": {"method": "r²SCAN", "program": "dft", "energy_above_hull_meV_per_atom": 64, "magnetic_order": "ferromagnetic"}, "notes_on_the_results": {"notes": ["The plasma frequency is 1.67 eV in the ab plane and 2.39 along c, with a root mean square of 1.94.", "The resistivity times λ is 47.0 × 10⁻¹⁶ Ω m² in the ab plane and 24.7 along c, with a harmonic mean of 36.1.", "The mean plasma frequency is 1.60 eV for the majority spin and 1.10 eV for the minority spin, which add in squares. In these sums the two spins have 0.48 and 0.08 states per eV and atom, with root-mean-square velocities of 2.27 and 3.88 × 10⁵ m/s. With one relaxation time, the current's spin polarisation is 35%, in favour of the majority spin."]}, "run_times": {"this_property": ["r²SCAN single point with band energies, 3 runs (9 atoms, 588 k-points, spin-polarised): from 27 s (bands at 42 k-points) to 47 s (bands at 320 k-points) on 16 vCPUs (Intel Xeon), summing to 1.8 min.", "BoltzTraP2, band interpolation and Boltzmann transport, 2 runs (9 atoms): 3 s (13 bands, 42 irreducible k-points) and 3 s (12 bands, 96 irreducible k-points) on 4 vCPUs (AMD EPYC).", "Together these used 29 vCPU-minutes."]}}